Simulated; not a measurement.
{"formula": "Ti3Se", "space_group": "Cmcm", "property": "relaxed structure and formation energy", "method": {"name": "r²SCAN", "program": "dft", "known_error": "On compounds other than oxides and halides in our tests, it missed measured formation enthalpies by 0.06 eV per atom and volumes by 1.6% on average. Its competing phases and elements may have used any of our builds. Put on one zero, their energies agreed within 0.13 meV per atom in nine of ten, but about one magnetic run in fifty ended in another state."}, "notes": ["A learned potential took the relaxation's first steps, and DFT finished it. No distortion of lower symmetry was looked for, except any that an order of spins or orbitals brings, so the crystal may be unstable against one.", "The hull is built from a list of measured and predicted phases of these elements, in the same method. Most of those were relaxed by a learned potential and then loosely by DFT, which in a few left the potential's cell as it was.", "In our tests the cohesive energies of 22 transition metals missed by 0.4 eV per atom on average, and a compound carries its elements' errors in proportion.", "The states at the Fermi level are averaged over about 0.1 eV.", "A label such as Ti1 counts that element's sites, in the structure's order.", "The formation energy is relative to ω-Ti (lower in r²SCAN than its usual form) and trigonal Se."], "structure": {"cell": {"a": 3.412, "b": 9.527, "c": 8.015}, "sites": [["Ti", "4c", 0, 0.0547, 0.25], ["Ti", "8f", 0, 0.365, 0.0398], ["Se", "4c", 0, 0.769, 0.25]], "relaxed_in": "r²SCAN", "before_relaxation": {"source": "a calculated one from the Alexandria database", "space_group": "Cmcm", "cell": {"a": 3.425, "b": 9.563, "c": 8.021}, "sites": [["Ti", "4c", 0, 0.0531, 0.25], ["Ti", "8f", 0, 0.3651, 0.0409], ["Se", "4c", 0, 0.7668, 0.25]]}}, "values": {"formation_energy_eV_per_atom": -0.702, "energy_above_hull_meV_per_atom": 3, "cohesive_energy_eV_per_atom": 4.85, "band_gap_eV": 0.0, "states_at_fermi_level_per_eV_per_atom": 0.66, "unenhanced_sommerfeld_coefficient_mJ_per_K2_per_mol_of_atoms": 1.56, "density_g_per_cm3": 5.67, "volume_Å3_per_atom": 16.28, "magnetic_order": "none", "dimensions_of_bonding": 3, "is_polar": false, "nearest_neighbours_Å": {"Ti–Se": 2.57}, "neighbours": {"Ti1": "3 Se (2 at 2.66 and 1 at 2.72 Å) and 12 Ti (8 at 2.98 to 3.00 and 4 at 3.40 to 3.41 Å)", "Ti2": "3 Se (2 at 2.57 and 1 at 2.65 Å) and 11 Ti (7 at 2.65 to 3.00 and 4 at 3.37 to 3.41 Å)", "Se": "9 Ti at 2.57 to 2.72 Å"}, "lowest_mixture_of_other_formulas": [{"formula": "Ti45Se16", "space_group": "C2/m", "share_of_atoms": 0.953, "formation_energy_eV_per_atom": -0.739, "structure_is_from": "the Materials Project"}, {"formula": "Ti", "share_of_atoms": 0.047}], "energy_above_that_mixture_meV_per_atom": 3}, "notes_on_the_results": {"notes": ["Through its 3 Se, Ti1 shares edges with 2 Ti, and corners with 20 Ti (Ti–Se–Ti 68 to 140°). Through its 3 Se, Ti2 shares edges with 4 Ti, and corners with 16 Ti (Ti–Se–Ti 68 to 138°).", "Another structure of this formula, one built by analogy with a form of Ti₃Si, in space group P4_2/n, lies 1 meV per atom below the crystal, which counts as a tie, and has nearly the same volume.", "The relaxed crystal is itself among the listed phases, one from Alexandria.", "No lower state came from starting with parallel or opposed spins."]}, "run_times": {"relaxation_and_ground_state": ["The learned potential PET-MAD, first guess at the structure, which DFT may not use (8 atoms): 11 s on 4 vCPUs (Intel Xeon).", "r²SCAN single point, 10 runs (8 atoms): from 10 s (240 k-points, light settings) to 31 s (240 k-points, spin-polarised, light settings) on 4 vCPUs (AMD EPYC), summing to 3.3 min.", "r²SCAN single point, 2 runs (16 atoms, spin-polarised, light settings): 17 s (144 k-points) and 22 s (120 k-points) on 16 vCPUs (AMD EPYC).", "r²SCAN relaxation (8 atoms, 288 k-points, 7 steps): 11 s on 16 vCPUs (AMD EPYC).", "r²SCAN single point with band energies (8 atoms, 384 k-points, bands at 292 k-points): 14 s on 16 vCPUs (AMD EPYC).", "Together these used 31 vCPU-minutes."]}}